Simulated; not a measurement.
{"formula": "NbPt", "space_group": "Pmma", "property": "a calculation that gave no result", "of": {"calculation": "the Raman spectrum"}, "method": {"name": "the Raman spectrum, for the crystal as relaxed in r²SCAN", "program": "dft"}, "notes": ["The remaining notes are on the crystal's structure and ground state.", "A real form can lie above another if it is made at high pressure or temperature. DFT can also misrank two forms, as r²SCAN puts rutile above anatase, and hcp Co above bcc."], "caution": "The crystal's structure or ground state is in some doubt; see the notes after the results.", "structure": {"cell": {"a": 4.655, "b": 2.785, "c": 5.028}, "sites": [["Nb", "2e", 0.25, 0, 0.1795], ["Pt", "2f", 0.25, 0.5, 0.6728]], "relaxed_in": "r²SCAN", "starting_structure": "a calculated one from the Materials Project"}, "ground_state": {"method": "r²SCAN", "program": "dft", "energy_above_hull_meV_per_atom": 18, "magnetic_order": "antiferromagnetic"}, "notes_on_the_results": {"notes": ["The electrons settled in another magnetic state.", "The remaining notes are on the crystal's structure and ground state.", "The crystal lies 18 meV per atom above another structure of this formula, one built by analogy with a form of VPt, in space group P4/mmm.", "DFT often gives a metal weak moments that the real one lacks, so this one's may not be real."]}, "run_times": {"this_calculation": ["r²SCAN finite-difference Γ-point phonons with their ground state (8 atoms, 672 k-points, spin-polarised): 12 min on 16 vCPUs (AMD EPYC)."]}}